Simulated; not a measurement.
{"what": "One Ar atom of 75 eV hits bare Ru(0001), along the normal, as an ion from a plasma would", "aimed_at": "a point 0.1 Å from the highest Ru atom", "series": "Other records change one of the energy, the projectile, the angle, the aim and the surface.", "method": "Born–Oppenheimer dynamics on r²SCAN forces from plane-wave PAW DFT in VASP, at a cutoff of 400 eV, with the PAW files Ru_sv_GW and Ar_GW, the Γ point, Gaussian smearing of 0.2 eV and no dipole correction. Our script moved the atoms by velocity Verlet, with a varying time step. The slab was relaxed in r²SCAN, to forces of 0.02 eV/Å, and starts at rest, with no thermal or zero-point motion. The Ar arrives as a neutral atom with 75 eV far from the surface, and stands for an ion that has been neutralised on its way in. The atoms at the slab's back are on weak springs, with friction and a mass of at least 16 daltons, so that they take up the shock as a deep solid would. Atoms over 5.3 Å to the side of the first contact have a weaker friction, which takes up what would have spread sideways, unless the projectile has touched them or they're off their sites. Spin-polarised states are tried as atoms come loose, but only for H and for those with two or more unpaired electrons when free, and not always for fast ones, which can be taken out from 1 Å beyond a bond's length. If a trial's state is lower, and the atom or group that gains the moment is loose, that gets the difference back as motion, having been pulled back by too high a state. Otherwise the difference is lost. Whatever comes clear of the slab is taken out of the cell, and its energy is corrected for the rest of its way by calculating it and the slab apart. The run ends 60 fs after the last atom had 1 eV or was on its way out, or at a limit of time or steps. It goes on for up to 510 fs after the hardest collision while a halogen, or a projectile heavier than He, is driven in and most of the energy is potential, since it may then rebound. If a bond has changed, an atom other than H is over 2 Å from its place, or the slab has gained or lost an atom, it's then relaxed with its back held, which is a sudden quench.", "surface": "The slab was cut from the bulk crystal, with 5 atomic layers. The lowest 2 are held at the bulk's places. For this impact it was repeated sideways, to 2.33 times the area. The cell is Ru₁₄₀, over 176 Å², and 8.4 Å thick. Here only 28 atoms count as its back, and the rest are free.", "known_errors": "This is one trajectory, and no yield or mean. The first collision changes smoothly with the aim and the energy, but what leaves and what damage stays can change wholly with a shift of a few tenths of an Å, as a real surface's vibrations would bring. The surface is undamaged, where one under a plasma is soon disordered. The electrons stay in their ground state, so an ion's neutralisation energy and any heating of the electrons are left out. The usual cells' sizes and frictions were tested with the learned potential NEP89 and a ZBL repulsion, on 780 impacts of Ar at 25 to 75 eV on 13 surfaces, against cells of about 800 to 1,500 atoms, which for the amorphous ones were wider but no deeper. The projectile's fate was the same in 97%, and the energy that it kept differed by a mean 0.4% of the impact's. Where either cell lost an atom off its top, both lost as many in about 70%. The counts of broken bonds differed by 28% of their mean. In r²SCAN this method passed our check against measured scattering and trapping of noble gases on Pt and W, which doesn't test damage or sputtering. For Xe of 4 to 14 eV on Pt(111), the 89 of 96 trajectories that left at the measured angles lost a mean 47% of their energy, against 53% measured at 800 K (Rettner, Barker and Bethune, Phys. Rev. Lett. 67, 2183 (1991), read off a later replot). Their mean error was 11% of the loss, and 34% of its larger changes, of which 94% had the right sign. That met the mark that we had set beforehand. Of He atoms of 8, 15 and 25 eV on W(100), in a narrower cell of 64 atoms with the c(2×2) reconstruction, 0 of 32, 4 of 32, 9 of 32 weren't reflected, which a thin slab and a short run overstate, against 1%, 6%, 20% measured (van Gorkum and Kornelsen, Radiat. Eff. 52, 25 (1980)). That met the mark that we had set beforehand.", "depths": "Depths count down from the host's top, which is the highest atom of its own elements in the slab at rest, outside any loose molecule, and are negative above that. Bonds are judged by distance.", "first_atoms_near_the_line_of_flight_in_r²SCAN": [{"atom": "Ru", "depth_Å": 0.0, "off_the_line_by_Å": 0.1, "bonded_to": "9 Ru", "its_shortest_bond_Å": 2.57, "Bader_charge_e": -0.06}, {"atom": "Ru", "depth_Å": 2.05, "off_the_line_by_Å": 1.48, "bonded_to": "12 Ru", "its_shortest_bond_Å": 2.57, "Bader_charge_e": 0.07}, {"atom": "Ru", "depth_Å": 2.05, "off_the_line_by_Å": 1.54, "bonded_to": "12 Ru", "its_shortest_bond_Å": 2.57, "Bader_charge_e": 0.07}, {"atom": "Ru", "depth_Å": 2.05, "off_the_line_by_Å": 1.65, "bonded_to": "12 Ru", "its_shortest_bond_Å": 2.57, "Bader_charge_e": 0.07}], "outcome_in_r²SCAN": "The Ar is reflected, and keeps 18.42 eV (24.6% of its energy). Nothing else leaves within 564 fs. Once relaxed, atoms of the slab that have moved by over 1 Å: 3 Ru (the deepest began 2.0 Å beneath the host's top), of which 1 took a like atom's place. The furthest move is 3.93 Å. Bonds between its remaining atoms that are broken: 20 Ru–Ru. New ones: 7 Ru–Ru (2.37 to 3.09 Å).", "the_trajectory_in_r²SCAN": {"fs": 564, "steps": 147, "the_projectile's_greatest_depth_Å": -1.08, "its_closest_approaches_Å": {"Ru": 1.2}, "what_came_clear": [{"what": "Ar", "through": "the top", "clear_after_fs": 56, "kinetic_energy_far_away_eV": 18.42, "degrees_from_the_normal": 16, "turned_by_degrees": 164, "cost_of_the_rest_of_its_way_when_taken_out_eV": 0.02}], "greatest_kinetic_energy_of_one_of_the_slab's_atoms_eV": {"Ru": {"in_the_trajectory": 51.92, "from_a_head-on_collision_of_two_free_atoms": 60.91}}, "where_the_energy_is_at_the_end_eV": {"the_motion_of_all_that_left": 18.42, "the_motion_of_all_that_stayed": 7.52, "potential_energy": 17.1, "taken_up_by_friction": 32.47, "lost_by_the_total's_error": -0.5}, "some_steps": {"columns": ["fs", "the projectile's depth, Å", "its kinetic energy, eV", "its nearest atom, Å", "the slab's kinetic energy, eV", "the potential energy, eV"], "rows": [[0.7, -4.12, 75.03, "Ru 4.12", 0.0, -0.03], [4.1, -3.47, 74.99, "Ru 3.47", 0.0, -0.04], [7.5, -2.82, 74.9, "Ru 2.82", 0.0, 0.07], [10.9, -2.17, 73.85, "Ru 2.17", 0.0, 1.12], [14.5, -1.53, 59.62, "Ru 1.54", 0.28, 14.87], [17.8, -1.11, 6.58, "Ru 1.20", 13.77, 55.28], [22.7, -1.27, 13.96, "Ru 1.79", 52.06, 9.28], [29.4, -1.85, 17.69, "Ru 2.97", 40.64, 17.39], [36.4, -2.48, 18.35, "Ru 3.29", 34.64, 22.78], [43.3, -3.1, 18.46, "Ru 3.70", 41.72, 15.53], [50.2, -3.72, 18.46, "Ru 4.16", 38.95, 18.33], [93.8, null, null, null, 15.56, 40.96], [552.4, null, null, null, 8.76, 16.26]]}}, "the_hardest_collision": {"about": "The step with the greatest force on the projectile, before anything had left. Its potential energy counts from the slab at rest and the projectile far away, and is a single point in each method on r²SCAN's structures. ", "fs": 17.8, "depth_Å": -1.11, "nearest_atom": "Ru", "distance_Å": 1.2, "r²SCAN_force_eV_per_Å": 215.8, "the_projectile's_kinetic_energy_eV": 6.58, "potential_energy_eV": {"r²SCAN": 55.27, "r²SCAN+rVV10": 55.07, "PBEsol": 54.17, "RPBE": 56.18}, "the_methods'_spread": "2.01 eV, which is 3% of the impact's energy"}, "afterwards": {"about": "The slab was relaxed in r²SCAN to forces of 0.03 eV/Å, which can leave a few tenths of an eV of strain. The lasting energy is that of this slab, and of each atom or group that was taken out, relaxed and at rest, over the untouched slab's and the free projectile's. The other methods' are single points on r²SCAN's structures. One k-point couples the damage to its periodic images, so each method's value includes -0.51 eV, by which a shifted 2×2 mesh changes r²SCAN's on the same structures.", "lasting_energy_eV (negative is downhill)": {"r²SCAN": 5.93, "r²SCAN+rVV10": 6.21, "PBEsol": 6.5, "RPBE": 5.43}, "methods_on_its_sign": "they agree", "starting_places_with_no_like_atom_within_1_Å": "2 Ru", "the_furthest_moves_of_over_1_Å": ["Ru from -1.65 -0.03 -2.05 to -2.98 1.77 1.18", "Ru from -2.43 1.31 0.00 to -1.19 3.15 1.90", "Ru from -0.09 -0.03 0.00 to -1.94 0.76 -0.56"]}, "starting_structure": {"about": "36 atoms at and beneath the first contact, relaxed in r²SCAN. All places are in Cartesian Å, with x and y from the aim, and z from the host's top. The line of flight crosses x = y = 0 at z = 0.00.", "cell": [[9.343, -10.788, 0.0], [14.014, 2.697, 0.0], [0.0, 0.0, 22.4]], "atoms": ["Ru -0.09 -0.03 0.00", "Ru 2.24 1.31 0.00", "Ru 2.24 -1.38 0.00", "Ru -0.09 2.66 0.00", "Ru -0.09 -2.73 0.00", "Ru -2.43 1.31 0.00", "Ru -2.43 -1.38 0.00", "Ru 4.58 -0.03 0.00", "Ru 2.24 4.01 0.00", "Ru 2.24 -4.08 0.00", "Ru -2.43 4.01 0.00", "Ru -2.43 -4.08 0.00", "Ru -4.77 -0.03 0.00", "Ru 4.58 2.66 0.00", "Ru 4.58 -2.73 0.00", "Ru -0.09 5.36 0.00", "Ru -0.09 -5.43 0.00", "Ru 0.68 1.31 -2.05", "Ru 0.68 -1.38 -2.05", "Ru -1.65 -0.03 -2.05", "Ru 3.02 -0.03 -2.05", "Ru -1.65 2.66 -2.05", "Ru -1.65 -2.73 -2.05", "Ru 3.02 2.66 -2.05", "Ru 0.68 4.01 -2.05", "Ru 3.02 -2.73 -2.05", "Ru 0.68 -4.08 -2.05", "Ru -3.99 1.31 -2.05", "Ru -3.99 -1.38 -2.05", "Ru -0.09 -0.03 -4.20", "Ru 2.24 1.31 -4.20", "Ru 2.24 -1.38 -4.20", "Ru -0.09 2.66 -4.20", "Ru -0.09 -2.73 -4.20", "Ru -2.43 1.31 -4.20", "Ru -2.43 -1.38 -4.20"]}, "run_times": ["a relaxation in VASP, with no result: 5,925 s on 32 vCPUs (AMD EPYC).", "r²SCAN relaxation in VASP (140 atoms): 9,055 s on 32 vCPUs (Intel Xeon).", "single points of a free atom or molecule in VASP, in several spin states (r²SCAN) (1 atoms): 32 s on 16 vCPUs (AMD EPYC).", "a leg of a r²SCAN trajectory in VASP, 5 runs (141 atoms): 11,848 to 12,712 s each on 32 vCPUs (AMD EPYC).", "single points in VASP (r²SCAN, r²SCAN+rVV10, PBEsol, RPBE), 3 runs (140 to 141 atoms): 2,837 to 3,000 s each on 32 vCPUs (AMD EPYC, Intel Xeon).", "single points of a free atom or molecule in VASP, in several spin states (r²SCAN, r²SCAN+rVV10, PBEsol, RPBE) (1 atoms): 54 s on 16 vCPUs (AMD EPYC).", "r²SCAN relaxation in VASP, after an impact (140 atoms): 5,463 s on 32 vCPUs (AMD EPYC).", "single point in VASP (r²SCAN), 2 runs (140 atoms): 3,997 to 4,396 s each on 32 vCPUs (AMD EPYC, Intel Xeon).", "r²SCAN single point in VASP, with Bader's charges by critic2 (140 atoms): 2,023 s on 32 vCPUs (AMD EPYC)."]}